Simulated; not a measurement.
{"formula": "PbWO4", "space_group": "I4_1/a", "property": "the gap in a hybrid whose share of exact exchange follows the crystal's screening", "method": {"name": "a dielectric-dependent hybrid, starting from the crystal as relaxed in r²SCAN", "program": "dft", "run_in": "DD-r²SCANH with spin–orbit coupling", "in_general": "DD-r²SCANH is r²SCAN with a share 1/ε∞ of exact exchange at every range. Elements beyond Ni bring spin–orbit coupling, except beside some lanthanides. Zero-point motion, narrowing wide gaps by up to 1 eV, is omitted. Allowing for both, over 39 solids (Riemelmoser et al., 2026, Nat. Commun. 17, 8323) its mean error was 0.1 eV for gaps under 4.5 eV and 0.4 above. HSE06 rivals it only below 2 eV. The DFT code gives the permittivity and the levels, and our own scripts find the band edges among them.", "caveats": ["This hybrid has no fitted number, but its authors chose r²SCAN as its base by agreement with measured band gaps, and this crystal may have been among those compared."]}, "notes": ["The DFT code calculated the crystal as relaxed in r²SCAN, with no atom moved, in the dielectric-dependent hybrid DD-r²SCANH, which here is r²SCAN with 21.9% exact exchange at every range."], "structure": {"origin_choice": 2, "cell": {"a": 5.482, "c": 12.029}, "sites": [["Pb", "4a", 0, 0.25, 0.125], ["W", "4b", 0, 0.25, 0.625], ["O", "16f", 0.1412, 0.0182, 0.7073]], "relaxed_in": "r²SCAN", "starting_structure": "a measured one from the Crystallography Open Database"}, "values": {"band_gap_by_DD-r²SCANH_in_eV": 4.92, "excess_of_the_least_direct_gap_over_the_band_gap_by_DD-r²SCANH_in_eV": 0.12, "electronic_permittivity_by_r²SCAN": 4.57}, "notes_on_the_results": {"notes": ["That share is the inverse of the electronic permittivity, which by perturbation theory in r²SCAN is 4.57, the mean of the principal values 4.39, 4.66 and 4.66.", "Band gap in DD-r²SCANH, with spin–orbit coupling: 4.92 eV, indirect, from a point near k = (0.34, 0.4, 0) to a point near k = (0.46, 0, 0). The least direct gap is 5.04 eV, at a point near k = (0.46, 0, 0). Without the coupling the band gap is 5.18 eV. Here k is in the reciprocal axes of the conventional cell."]}, "run_times": {"this_calculation": ["r²SCAN DFPT permittivity and Born charges with their ground state (12 atoms, 75 k-points, 144-point k-mesh for the field's response in a reduced basis): 1.9 min on 16 vCPUs (Intel Xeon).", "r²SCAN-based global hybrid single point with band energies (12 atoms, 32 k-points, bands at 5 k-points): 52 s on 16 vCPUs (AMD EPYC).", "r²SCAN-based global hybrid+SOC single point with band energies (12 atoms, 32 k-points, bands at 3 k-points): 4.7 min on 16 vCPUs (Intel Xeon).", "Together these used 2.0 vCPU-hours."]}}